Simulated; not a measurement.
{"formula": "Na2CaMnAl2(PO4)2(OH)2F4", "space_group": "P-1", "property": "magnetic ordering temperature, exchange couplings and magnons", "method": {"name": "r²SCAN+U (U = 1.7 eV on Mn) fit to collinear orders' energies, with a classical Monte Carlo", "program": "The DFT code and UppASD 6.0.2", "known_error": "On oxides and fluorides with a U it was mostly too low, and came within a quarter of the measured ordering temperature for 7 of 9 in our first test but only 1 of 11 in a second, where it gave 0.1 to 2 times the measured one, and it was far too high for a ferromagnetic iodide."}, "notes": ["The couplings are from the energies of collinear orders, with the relaxed crystal held. 14 runs were made, in cells of up to 48 atoms. The k-meshes have 20 to 36 points.", "The magnons are from linear spin-wave theory without anisotropy.", "The Curie–Weiss temperature is much rougher than an ordering temperature, and can have the wrong sign where couplings compete.", "A coupling's neighbours are the number of such pairs that an atom of its first site has, on average.", "With the same couplings, quantum spins S would have mean-field and Curie–Weiss temperatures (S + 1)/S times as large as these classical ones.", "With a U the couplings and magnons may still be too strong. Classical spins order too low, which can hide that in the temperature.", "The remaining notes are on the crystal's structure and ground state.", "In our tests on oxides of divalent Mn or Ni, the gap in r²SCAN with a U was mostly too narrow, by up to 1.8 eV.", "r²SCAN+U can choose the wrong magnetic order, or give one to a crystal that really has none."], "caution": "Some of these results are doubtful; see the notes after them.", "structure": {"cell": {"a": 5.438, "b": 6.825, "c": 7.137, "alpha": 89.68, "beta": 89.41, "gamma": 70.83}, "sites": [["Na", "2i", 0.0309, 0.4553, 0.7392], ["Ca", "1a", 0, 0, 0], ["Mn", "1b", 0, 0, 0.5], ["Al", "1e", 0.5, 0.5, 0], ["Al", "1h", 0.5, 0.5, 0.5], ["H", "2i", 0.4583, 0.7356, 0.2499], ["P", "2i", 0.4632, 0.1318, 0.2592], ["O", "2i", 0.2519, 0.0145, 0.7282], ["O", "2i", 0.2696, 0.0094, 0.2602], ["O", "2i", 0.3927, 0.2826, 0.4249], ["O", "2i", 0.4328, 0.2566, 0.0753], ["O", "2i", 0.4804, 0.416, 0.7511], ["F", "2i", 0.1477, 0.646, 0.9988], ["F", "2i", 0.1545, 0.6649, 0.5107]], "relaxed_in": "r²SCAN+U (U = 1.7 eV on Mn)", "starting_structure": "a calculated one from the Materials Project"}, "values": {"neel_temperature_K": null, "mean_field_temperature_K": 5.4, "curie_weiss_temperature_K": -5.4, "model_keeps_the_order": true, "magnon_bandwidth_meV": 0.56, "fastest_magnon_speed_km_per_s": 0.46, "slowest_magnon_speed_km_per_s": 0.02, "mean_spins_with_what_they_induce_μB": {"Mn": 5.0}, "chief_couplings": [{"pair": "Mn–Mn", "distance_Å": 5.44, "neighbours": 2, "spins": "opposed", "J_meV": -0.69}, {"pair": "Mn–Mn", "distance_Å": 6.82, "neighbours": 2, "spins": "opposed", "J_meV": 0.0}, {"pair": "Mn–Mn", "distance_Å": 7.14, "neighbours": 2, "spins": "opposed", "J_meV": 0.0}, {"pair": "Mn–Mn", "distance_Å": 7.2, "neighbours": 2, "spins": "parallel", "J_meV": 0.0}, {"pair": "Mn–Mn", "distance_Å": 8.93, "neighbours": 2, "spins": "parallel", "J_meV": 0.0}]}, "ground_state": {"method": "r²SCAN+U", "program": "dft", "energy_above_hull_meV_per_atom": 0, "magnetic_order": "antiferromagnetic"}, "notes_on_the_results": {"notes": ["They are fitted to E = −Σ J e·e over pairs of unit vectors, so a positive J favours parallel spins. There are 5 couplings, out to 8.9 Å, which take in those of longer bonds. The fit misses the energies by 0.00 meV per spin, where those energies span 1.4 meV per spin.", "All of one atom's couplings add up to: Mn +1.39 meV. In such a sum each counts as positive where it favours this order. In the model, parallel spins lie 1.4 meV per spin above this order, with the structure held.", "In the model this order is stable against every small turn, so no spiral, canting or other order lies lower.", "In a classical Monte Carlo (UppASD) it orders at 0.57 K, against 5.4 K in mean field. Its couplings of over a twentieth of the strongest join the spins only into chains. The Monte Carlo's figure then rests on what little holds the order together, and on the shape of the sample that was simulated, so it isn't given as a value. Whether and where the real crystal orders would also depend on quantum fluctuations and on the anisotropy, which is left out."]}, "run_times": {"this_property": ["r²SCAN+U single point, 14 runs (48 atoms, spin-polarised): from 8 s (20 k-points) to 29 s (36 k-points) on 16 vCPUs, summing to 4.0 min.", "UppASD, classical Heisenberg Monte Carlo temperature scan with the model's ground state and spin waves (2 spins and 10 couplings per cell, supercells of some thousands of spins): 15 s on 16 vCPUs (Intel Xeon).", "Together these used 67 vCPU-minutes."]}}